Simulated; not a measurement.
{"formula": "MnPS3", "space_group": "C2/m", "property": "relaxed structure and ground state", "method": {"name": "HSEsol", "program": "dft", "in_general": "The crystal is relaxed with density functional theory in a plane-wave PAW code, using HSEsol, a hybrid of PBEsol with a quarter of exact exchange at short range, with spin. DFT starts from a learned potential's guess (PET-MAD or PET-OMat) where that lies near the starting structure, and from the starting structure too where the guess goes far. A few collinear magnetic orders are tried wherever a moment survives, and the relaxation keeps the starting symmetry unless such an order lowers it. All this is at 0 K, for perfectly ordered crystals, without zero-point energy, spin–orbit coupling, a Hubbard U or long-range dispersion forces. Here r²SCAN relaxes each crystal first and searches its magnetic orders. HSEsol then relaxes it again on a coarser k-mesh, and its energy is corrected to the usual mesh by the change that r²SCAN shows between the two. In HSE06, where we tested it, that leaves an error of about 2 meV per atom in an insulator, and up to 20 in a metal. Where both functionals give a crystal no moments and a gap of over 0.15 eV, and r²SCAN shows that the coarser mesh displaces its structure, that is corrected in the same way.", "caveats": ["HSEsol keeps HSE06's screening length, which HSE06's authors chose partly by its agreement with 13 solids' measured band gaps, and this crystal may have been among them."]}, "structure": {"cell": {"a": 6.015, "b": 10.421, "c": 6.998, "beta": 106.37}, "sites": [["Mn", "4g", 0, 0.167, 0], ["P", "4i", 0.4464, 0, 0.8378], ["S", "4i", 0.2545, 0, 0.2401], ["S", "8j", 0.2411, 0.3379, 0.2404]], "relaxed_in": "HSEsol", "starting_structure": "a calculated one from the Materials Project", "before_relaxation": {"space_group": "C2/m", "cell": {"a": 6.076, "b": 10.515, "c": 7.053, "beta": 106.48}, "sites": [["Mn", "4g", 0, 0.1668, 0], ["P", "4i", 0.4462, 0, 0.8378], ["S", "4i", 0.2564, 0, 0.2391], ["S", "8j", 0.2405, 0.3387, 0.2391]]}}, "values": {"volume_Å3_per_atom": 21.04, "density_g_per_cm3": 2.87, "formation_energy_eV_per_atom": -0.718, "band_gap_eV": 2.96, "least_direct_gap_eV": 3.0, "magnetic_order": "antiferromagnetic", "net_spin_moment_μB_per_formula_unit": 0.0, "largest_atomic_spin_moment_μB": 4.42}, "notes_on_the_results": {"notes": ["Relaxed MnPS₃: space group C2/m, 10 atoms in the primitive cell, 21.04 Å³ per atom, 2.87 g/cm³", "Neighbours: Mn has 6 S (4 at 2.59 and 2 at 2.60 Å) [MnS₆ octahedron, angles 85 to 96°]. P has 3 S at 2.02 Å and 1 P at 2.18 Å. S1 has 1 P at 2.02 Å and 2 Mn at 2.60 Å. S2 has 1 P at 2.02 Å and 2 Mn at 2.59 Å. The shortest Mn–Mn distance is 3.47 Å.", "The strongest bonds, judged by their lengths, form layers, and the shortest contact between those is S–S at 3.99 Å.", "Formation energy: −0.718 eV per atom, from antiferromagnetic δ-Mn (space group Im-3m, not its usual form), black P (space group Cmce; measured enthalpies usually start from red P or else from white P, which lies higher) and orthorhombic S₈ (space group Fddd).", "Magnetism: antiferromagnetic, with no net moment. Spins are opposed in all of the Mn–Mn pairs at 3.47 Å. The spins form alternating (010) layers, 1.7 to 3.5 Å apart. The moments within atomic spheres, whose radii are about 0.4 of each atom's shortest bond and so grow with it, are Mn ±4.42 μB. r²SCAN searched the magnetic orders from 12 collinear starts, and its best with opposed spins was then relaxed in HSEsol, as were parallel spins. In HSEsol it lies 44 meV per Mn below them. In r²SCAN itself, the best order with opposed spins lies 54 meV per Mn below parallel spins.", "r²SCAN had relaxed the crystal to 21.49 Å³ per atom.", "Band gap (HSEsol): 2.96 eV, indirect, from a point near k = (0.35, 1, −0.33) to a point near k = (0.65, 0, −0.36). At their nearest, the two edges' k-points lie 0.29 Å⁻¹ apart. The least direct gap is 3.00 eV, at a point near k = (0.33, 1, −0.33). On this structure r²SCAN's gap is 1.98 eV, and its least direct gap is 2.03 eV. Here k is in the reciprocal axes of the conventional cell."]}, "run_times": {"this_calculation": ["r²SCAN single point, 5 runs (10 atoms, spin-polarised): from 9 s (45 k-points) to 16 s (3×3×3 k-mesh) on 4 vCPUs, summing to 60 s.", "r²SCAN single point, 13 runs (spin-polarised): from 5 s (20 atoms, 32 k-points, light settings) to 14 s (10 atoms, 180 k-points) on 16 vCPUs, summing to 87 s.", "r²SCAN relaxation, 4 runs (10 atoms, spin-polarised): from 10 s (180 k-points, 2 steps) to 66 s (80 k-points, 9 steps) on 16 vCPUs, summing to 1.8 min.", "HSEsol single point, 4 runs (10 atoms, 3×3×3 k-mesh, spin-polarised): 30 to 88 s each on 16 vCPUs, summing to 3.3 min.", "PBEsol+U single point, 2 runs (10 atoms, 18 k-points, spin-polarised): 9 to 10 s each on 4 vCPUs (Intel Xeon).", "HSEsol relaxation, 2 runs (10 atoms, 3×3×3 k-mesh, spin-polarised, 6 steps): 3.5 to 4.1 min each on 16 vCPUs (AMD EPYC).", "r²SCAN single point with band energies, 3 runs (10 atoms, 180 k-points, spin-polarised): from 8 s (bands at 22 k-points) to 28 s (bands at 99 k-points) on 16 vCPUs, summing to 53 s.", "HSEsol single point with band energies (10 atoms, 36 k-points, bands at 4 k-points, spin-polarised): 73 s on 16 vCPUs (AMD EPYC).", "Together these used 4.4 vCPU-hours."]}}